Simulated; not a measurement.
{"material": "amorphous SiO₂/largely crystalline HfO₂ with an oxide layer of 50% Ba and 50% Mg, at 10.9×10¹⁴ cations/cm²", "family": "thinner and thicker dipole layers between amorphous silica and largely crystalline hafnia", "design": {"dopant": "Ba", "codopant": "Mg", "share": 50, "cations": 12}, "added_cations_1e14_per_cm2": {"Ba": 5.44, "Mg": 5.44}, "method": "Learned potentials made this structure. NEP89 quenched the two films, and PET-MAD relaxed them, and then, with every mass set to 25 u, melted the middle of the stack at 5000 K, held it at 3200 K for 4.5 ps, cooled it to 1400 K in 9 ps and then to 100 K, and relaxed it. r²SCAN at 500 eV (PAW, Γ point, dipole correction) then relaxed it for up to 12 steps, towards 0.12 eV/Å. Atoms tagged 0 stayed where the potentials put them, and those tagged 2 moved as one body. The undoped stacks' and crystalline oxides' values were calculated beforehand in the DFT code, with the same PAW files. A threshold shift is the vacuum step of a blank, which is the same stack with a layer of HfO₂, less this stack's. The blank's layer has as many cations as this one. What HSE06 adds to the blank is taken from a blank with eight. No cell was tested for whether bonds still join the silica to the hafnia.", "check_against_measurements": "At this dose the method failed its check. With La, Al and Y, mean shifts from the blank were 0.37 V off, where predicting no shift gives 0.29, though the three came out in the measured order. From the stack with no layer, which wasn't the check's zero, they were 0.20 V off. The measured values were interpolated or scaled from other doses, and the other elements and quantities are unchecked at this one. No measured shift was compared for Ba. Measured with Mg alone, in other stacks: −0.2 V (Ritzenthaler et al., ICICDT 2015) and −0.5 V (Sato et al., VLSI Symposium 2008), both at unknown doses.", "limits": "There is no silicon channel, gate metal or fixed charge, and the layer was put at the interface by hand. The potentials have no explicit long-range electrostatics. PET-MAD's energies favour large dipoles more than r²SCAN's do, so it probably exaggerates differences between layers. The slab's free faces can set its gap. The melt's height is fixed by an assumed volume for each oxide, which the added thickness mostly repeats.", "note": "This is one small glass. Its step scatters from glass to glass by 0.6 to 1.2 V, depending on the layer, so only the mean of many is a prediction. A state's shares are as the DFT code divides it among the atoms, and another division would give other shares.", "zero_of_the_shifts": "The blank only adds HfO₂ to HfO₂, which should shift nothing, yet its vacuum step lies 0.41 ± 0.05 V from that of the stack with no layer, for an unknown cause. So the zero of these shifts is unsure by about that much, and those from the blank were mostly more negative than the measured ones.", "threshold_shift_of_all_cells_V": {"mean": -1.386, "standard_error": 0.094, "cells": 127, "mean_from_the_stack_with_no_layer": -0.976}, "r2SCAN": {"vacuum_step_hafnia_less_silica_eV": 0.203, "slab_gap_eV": 3.472, "highest_filled_state_shares": {"O": 0.95, "Si": 0.0, "Hf": 0.05, "Mg": 0.0, "Ba": 0.0}, "lowest_empty_state_shares": {"O": 0.63, "Si": 0.18, "Hf": 0.02, "Mg": 0.08, "Ba": 0.08}, "threshold_shift_V": -0.296, "largest_force_left_eV_per_angstrom": 0.211, "dopants": {"Ba": {"effective_coordination_number": 5.29, "oxygen_bond_angstrom": 2.686, "share_of_its_oxygens_on_Si": 0.52, "share_of_its_oxygens_on_Hf": 0.59}, "Mg": {"effective_coordination_number": 3.97, "oxygen_bond_angstrom": 1.985, "share_of_its_oxygens_on_Si": 0.67, "share_of_its_oxygens_on_Hf": 0.43}}, "Si_O_Si_bridges": 39, "oxygens_on_one_Si": 18, "O_O_bonds": 0}, "HSE06_on_that_structure": {"vacuum_step_hafnia_less_silica_eV": 0.161, "slab_gap_eV": 4.445}, "structure_from_the_learned_potentials": {"cell_angstrom": [10.5, 10.5, 30.0], "elements": "O O O O Si O O Si O O O Si O O Si O O Si O O O O O O O O O O Si O Si O Si O O Si O Si O O O O Si O Si O O Si O O Si Si Si O O Si O O O O O Si Si O Si Si O Si Si Si O O O O O O O O O O O Hf Hf O Hf Hf O O O O O O O O O O O O O Hf O Hf O Hf O O O Hf O O O O Hf O O O O O Hf O Hf O Hf Hf Hf Hf Hf Hf Hf Hf O O O Hf Hf O O Hf O O O Hf O Hf Mg O Ba Ba O O Ba O O O Mg O Ba O Ba Mg O Ba Mg O Mg O Mg O", "tags": "101111010100111100110011010010011000100010010101010101110000000101001001112111112221212111222121222222121211122211112212112111112122122222221112111111111111111111111111", "positions_angstrom": [[0.985, 1.927, 9.825], [8.316, 8.392, 5.391], [5.284, 5.626, 12.445], [2.154, 10.331, 15.809], [3.735, 1.102, 11.935], [0.396, 3.418, 11.936], [6.318, 6.711, 5.212], [2.487, 6.631, 14.862], [1.421, 1.264, 5.466], [6.231, 10.207, 10.381], [6.534, 1.057, 5.891], [5.37, 5.598, 5.904], [3.926, 9.247, 9.924], [4.44, 5.935, 9.916], [7.964, 6.516, 15.679], [3.513, 2.534, 12.589], [9.181, 1.003, 5.533], [1.27, 0.757, 8.763], [5.421, 8.073, 11.907], [9.276, 1.446, 11.265], [0.269, 9.429, 5.667], [5.67, 9.144, 5.699], [8.885, 7.37, 12.173], [2.886, 7.464, 8.544], [2.613, 5.385, 7.507], [6.942, 6.554, 10.459], [7.86, 4.992, 8.069], [8.038, 2.604, 7.249], [5.479, 6.543, 11.133], [3.978, 0.631, 5.667], [2.709, 4.539, 6.123], [9.406, 6.265, 9.862], [2.469, 8.516, 9.711], [3.137, 3.019, 6.42], [5.168, 0.045, 7.965], [8.206, 8.943, 8.291], [1.399, 9.735, 9.364], [0.126, 0.5, 6.05], [1.202, 4.577, 5.531], [2.591, 0.856, 7.836], [7.5, 9.764, 12.55], [9.595, 8.329, 7.713], [6.825, 8.054, 5.974], [1.674, 5.377, 14.345], [2.78, 1.459, 6.336], [4.173, 1.277, 10.313], [8.992, 4.563, 5.729], [8.425, 7.207, 10.705], [10.44, 6.802, 5.739], [3.796, 6.124, 15.734], [10.389, 5.257, 6.212], [1.078, 9.173, 15.444], [3.793, 6.082, 8.348], [10.369, 9.658, 16.415], [9.375, 3.609, 9.775], [6.004, 9.622, 11.966], [3.939, 5.173, 5.235], [8.042, 10.459, 7.726], [7.034, 8.044, 7.603], [0.086, 0.824, 7.662], [4.993, 6.322, 7.305], [9.786, 8.22, 6.097], [7.77, 4.099, 6.719], [8.368, 8.747, 9.904], [9.235, 4.966, 8.938], [4.813, 0.01, 9.532], [6.305, 4.276, 6.061], [5.329, 0.082, 6.342], [10.252, 2.599, 10.733], [7.97, 1.132, 6.614], [10.423, 5.112, 7.846], [0.528, 9.139, 13.898], [9.733, 3.328, 21.106], [4.334, 3.766, 21.013], [5.662, 7.046, 24.733], [9.882, 5.115, 19.126], [2.07, 1.75, 18.843], [1.763, 3.47, 20.732], [4.645, 9.326, 18.964], [2.04, 5.102, 18.848], [8.425, 1.794, 22.971], [1.705, 8.791, 24.36], [4.291, 0.042, 23.26], [4.885, 4.967, 18.676], [9.538, 3.544, 23.26], [5.695, 5.194, 20.647], [5.703, 5.289, 22.777], [7.256, 8.106, 19.814], [6.353, 6.2, 15.453], [9.712, 8.79, 19.025], [8.104, 7.04, 24.786], [2.852, 0.042, 24.784], [3.176, 5.293, 22.972], [0.486, 2.186, 16.234], [0.411, 7.044, 24.732], [1.817, 0.108, 21.024], [5.662, 3.542, 24.735], [0.454, 8.79, 22.775], [2.852, 3.542, 24.788], [1.704, 5.292, 24.36], [8.103, 0.041, 24.784], [6.957, 8.791, 24.361], [7.354, 5.431, 19.464], [1.705, 1.79, 24.36], [9.759, 6.987, 21.077], [0.453, 5.293, 22.773], [6.92, 3.551, 21.047], [0.642, 8.912, 20.54], [4.821, 7.032, 21.023], [3.175, 1.793, 22.971], [8.427, 8.791, 22.971], [8.424, 5.293, 22.97], [0.904, 0.741, 17.411], [4.589, 1.792, 19.22], [1.716, 7.202, 20.474], [10.098, 1.29, 18.92], [8.103, 3.544, 24.787], [5.703, 1.784, 22.778], [4.951, 4.652, 16.66], [0.452, 1.783, 22.776], [8.333, 3.646, 19.725], [4.446, 0.018, 21.242], [6.955, 1.79, 24.362], [5.728, 8.944, 20.666], [3.325, 0.212, 19.616], [0.856, 5.351, 20.54], [3.278, 3.496, 19.189], [8.722, 6.948, 19.314], [4.29, 3.543, 23.264], [8.397, 0.102, 19.352], [2.852, 7.042, 24.785], [5.703, 8.79, 22.777], [6.118, 3.363, 15.799], [9.541, 0.043, 23.258], [6.955, 5.292, 24.362], [3.175, 8.792, 22.97], [0.412, 3.544, 24.729], [4.29, 7.044, 23.261], [5.662, 0.043, 24.733], [0.411, 0.042, 24.732], [7.602, 2.038, 18.882], [0.655, 1.754, 20.674], [3.505, 3.441, 17.064], [9.541, 7.043, 23.258], [5.062, 6.822, 14.058], [7.643, 10.11, 17.603], [3.185, 7.346, 18.332], [1.248, 1.784, 13.811], [8.794, 5.267, 15.112], [2.004, 7.738, 11.023], [0.454, 4.645, 16.644], [9.744, 0.03, 21.116], [3.202, 7.549, 13.723], [2.469, 0.141, 12.183], [2.08, 8.809, 12.619], [1.806, 9.561, 18.738], [5.763, 1.107, 17.028], [8.235, 8.013, 15.071], [7.311, 3.899, 13.666], [8.196, 0.024, 10.866], [1.6, 7.635, 15.854], [2.396, 4.948, 11.862], [8.734, 8.798, 16.841], [5.005, 0.203, 12.622], [9.016, 8.691, 13.488], [6.931, 0.11, 20.659], [5.908, 1.817, 20.791], [8.459, 6.845, 17.236]]}, "structure_after_r2SCAN": {"cell_angstrom": [10.5, 10.5, 30.0], "elements": "O O O O Si O O Si O O O Si O O Si O O Si O O O O O O O O O O Si O Si O Si O O Si O Si O O O O Si O Si O O Si O O Si Si Si O O Si O O O O O Si Si O Si Si O Si Si Si O O O O O O O O O O O Hf Hf O Hf Hf O O O O O O O O O O O O O Hf O Hf O Hf O O O Hf O O O O Hf O O O O O Hf O Hf O Hf Hf Hf Hf Hf Hf Hf Hf O O O Hf Hf O O Hf O O O Hf O Hf Mg O Ba Ba O O Ba O O O Mg O Ba O Ba Mg O Ba Mg O Mg O Mg O", "tags": "101111010100111100110011010010011000100010010101010101110000000101001001112111112221212111222121222222121211122211112212112111112122122222221112111111111111111111111111", "positions_angstrom": [[1.04, 1.952, 9.793], [8.316, 8.392, 5.391], [4.81, 5.666, 12.431], [1.196, 10.309, 15.886], [3.545, 1.129, 11.947], [0.331, 3.185, 12.004], [6.318, 6.711, 5.212], [1.692, 6.608, 14.737], [1.421, 1.264, 5.466], [6.099, 10.218, 10.419], [6.534, 1.057, 5.891], [5.37, 5.598, 5.904], [3.839, 9.265, 9.873], [4.371, 5.914, 9.886], [6.943, 6.211, 15.436], [3.559, 2.565, 12.635], [9.181, 1.003, 5.533], [1.27, 0.757, 8.763], [5.165, 8.083, 11.87], [9.22, 1.299, 10.916], [0.269, 9.429, 5.667], [5.67, 9.144, 5.699], [8.889, 7.473, 12.139], [2.866, 7.464, 8.508], [2.613, 5.385, 7.507], [6.809, 6.506, 10.644], [7.86, 4.992, 8.069], [8.038, 2.604, 7.249], [5.28, 6.544, 11.179], [3.978, 0.631, 5.667], [2.709, 4.539, 6.123], [9.296, 6.265, 9.869], [2.406, 8.52, 9.651], [3.137, 3.019, 6.42], [5.168, 0.045, 7.965], [8.206, 8.943, 8.291], [1.34, 9.727, 9.314], [0.126, 0.5, 6.05], [1.202, 4.577, 5.531], [2.591, 0.856, 7.836], [7.246, 9.734, 12.6], [9.595, 8.329, 7.713], [6.825, 8.054, 5.974], [0.954, 5.351, 14.108], [2.78, 1.459, 6.336], [4.035, 1.272, 10.322], [8.992, 4.563, 5.729], [8.303, 7.177, 10.741], [10.44, 6.802, 5.739], [2.847, 6.101, 15.767], [10.389, 5.257, 6.212], [0.263, 9.142, 15.266], [3.793, 6.082, 8.348], [9.288, 9.428, 15.93], [9.482, 3.648, 9.789], [5.778, 9.608, 11.971], [3.939, 5.173, 5.235], [8.042, 10.459, 7.726], [7.034, 8.044, 7.603], [0.086, 0.824, 7.662], [4.993, 6.322, 7.305], [9.786, 8.22, 6.097], [7.77, 4.099, 6.719], [8.235, 8.694, 9.895], [9.235, 4.966, 8.938], [4.727, 0.035, 9.523], [6.305, 4.276, 6.061], [5.329, 0.082, 6.342], [10.24, 2.492, 10.704], [7.97, 1.132, 6.614], [10.423, 5.112, 7.846], [0.012, 9.182, 13.668], [8.292, 3.106, 20.825], [2.907, 3.522, 20.767], [4.191, 6.814, 24.458], [8.482, 4.86, 18.858], [0.668, 1.554, 18.558], [0.347, 3.227, 20.487], [3.3, 9.148, 18.667], [0.643, 4.876, 18.635], [6.954, 1.562, 22.695], [0.234, 8.559, 24.084], [2.82, -0.189, 22.985], [3.484, 4.657, 18.499], [8.067, 3.312, 22.984], [4.299, 4.943, 20.41], [4.232, 5.057, 22.502], [5.929, 8.046, 19.427], [5.347, 5.835, 15.398], [8.39, 8.547, 18.694], [6.633, 6.808, 24.51], [1.381, -0.19, 24.508], [1.705, 5.061, 22.696], [-0.749, 2.0, 15.937], [-1.06, 6.812, 24.456], [0.394, -0.091, 20.746], [4.191, 3.31, 24.459], [-1.017, 8.558, 22.499], [1.381, 3.31, 24.512], [0.233, 5.06, 24.084], [6.632, -0.19, 24.508], [5.486, 8.559, 24.085], [5.931, 5.254, 19.18], [0.234, 1.558, 24.084], [8.292, 6.744, 20.797], [-1.018, 5.061, 22.498], [5.517, 3.32, 20.752], [-0.749, 8.7, 20.272], [3.453, 6.819, 20.681], [1.704, 1.562, 22.695], [6.956, 8.56, 22.695], [6.953, 5.061, 22.694], [-0.512, 0.586, 17.177], [3.178, 1.582, 18.922], [0.27, 6.959, 20.271], [8.695, 1.055, 18.661], [6.632, 3.312, 24.512], [4.232, 1.552, 22.502], [3.727, 4.414, 16.527], [-1.019, 1.551, 22.5], [6.919, 3.423, 19.417], [3.001, -0.246, 20.955], [5.484, 1.558, 24.086], [4.35, 8.743, 20.384], [1.922, -0.014, 19.319], [-0.592, 5.103, 20.301], [1.861, 3.269, 18.961], [7.332, 6.727, 19.034], [2.819, 3.311, 22.988], [7.0, -0.186, 19.082], [1.381, 6.81, 24.509], [4.232, 8.558, 22.502], [4.797, 3.023, 15.719], [8.07, -0.189, 22.983], [5.484, 5.06, 24.086], [1.704, 8.56, 22.695], [-1.059, 3.312, 24.454], [2.819, 6.812, 22.985], [4.192, -0.189, 24.458], [-1.06, -0.19, 24.456], [6.228, 1.794, 18.59], [-0.778, 1.534, 20.426], [2.101, 3.353, 16.682], [8.07, 6.811, 22.983], [4.382, 6.815, 14.024], [6.491, 9.893, 17.209], [1.876, 7.088, 18.234], [1.212, 2.069, 14.164], [7.756, 4.985, 14.818], [1.878, 7.788, 10.96], [-0.71, 4.506, 16.369], [8.304, -0.23, 20.824], [2.551, 7.526, 13.682], [2.224, 0.269, 12.237], [1.624, 8.937, 12.519], [0.417, 9.312, 18.502], [4.449, 0.721, 16.817], [7.148, 7.696, 14.758], [5.998, 3.453, 13.621], [8.096, -0.111, 10.971], [0.711, 7.589, 15.651], [1.856, 5.161, 11.695], [7.684, 8.558, 16.606], [4.773, 0.171, 12.636], [8.495, 8.567, 13.623], [5.492, -0.066, 20.348], [4.469, 1.612, 20.527], [7.466, 6.587, 16.959]]}, "run_times": ["melt and quench of 2 cells with the learned potential PET-MAD, 64 runs (168 atoms): 2,081 to 5,093 s each on 4 vCPUs (AMD EPYC, Intel Xeon).", "r²SCAN relaxation, 127 runs (168 atoms): 87 to 958 s each on 16 vCPUs (AMD EPYC, Intel Xeon).", "HSE06 single point, 4 runs (168 atoms): 447 to 773 s each on 16 vCPUs (AMD EPYC, Intel Xeon)."]}